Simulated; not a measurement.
{"formula": "VCu2Au3", "space_group": "P4/mmm", "property": "relaxed structure and formation energy", "method": {"name": "r²SCAN", "program": "our DFT code", "known_error": "On magnetic metals in our tests, it missed measured formation enthalpies by 0.08 eV per atom and volumes by 2% on average. Its competing phases and elements may have used any of our builds. Put on one zero, their energies agreed within 0.13 meV per atom in nine of ten, but about one magnetic run in fifty ended in another state."}, "notes": ["The values with spin–orbit coupling rest on a further run, with no atom moved and the spins started along c. All the others leave it out. In our tests on six compounds, our DFT code and VASP differed by 0.01 eV per atom on average in the coupling's effect on the formation energy.", "The hull is built from a list of measured and predicted phases of these elements, in the same method. Most of those were relaxed by a learned potential and then loosely by DFT, which in a few left the potential's cell as it was.", "In our tests the cohesive energies of 22 transition metals missed by 0.4 eV per atom on average, and a compound carries its elements' errors in proportion.", "The states at the Fermi level are averaged over about 0.1 eV.", "A label such as Au1 counts that element's sites, in the structure's order.", "The formation energy is relative to bcc V, fcc Cu and fcc Au.", "Our list of phases has no other structure of this formula, so none was compared.", "r²SCAN can give a metal moments that are too large, or that the real one lacks, and can choose the wrong order."], "caution": "Some of these results are doubtful; see the notes after them.", "values": {"formation_energy_eV_per_atom": -0.085, "energy_above_hull_meV_per_atom": 22, "cohesive_energy_eV_per_atom": 3.87, "band_gap_eV": 0.0, "states_at_fermi_level_per_eV_per_atom": 0.36, "unenhanced_sommerfeld_coefficient_mJ_per_K2_per_mol_of_atoms": 0.86, "density_g_per_cm3": 14.13, "volume_Å3_per_atom": 15.06, "magnetic_order": "antiferromagnetic", "kind_of_order_is_decided_in_this_method": true, "net_moment_μB_per_formula_unit": 0.0, "formation_energy_with_spin_orbit_eV_per_atom": -0.102, "band_gap_with_spin_orbit_eV": 0.0, "states_at_fermi_level_with_spin_orbit_per_eV_per_atom": 0.38, "dimensions_of_bonding": 3, "is_polar": false, "nearest_neighbours_Å": {"Cu–Au": 2.66, "V–Au": 2.79}, "neighbours": {"V": "8 Au at 2.79 Å and 4 V at 2.94 Å [cuboctahedron]", "Cu": "8 Au (4 at 2.66 and 4 at 2.68 Å) and 4 Cu at 2.94 Å", "Au1": "8 Cu at 2.66 Å and 4 Au at 2.94 Å", "Au2": "4 Cu at 2.68 Å, 4 V at 2.79 Å and 4 Au at 2.94 Å"}, "shortest_distances_of_other_pairs_Å": {"V–Cu": 3.56}, "lowest_mixture_of_other_formulas": [{"formula": "VAu2", "space_group": "Immm", "share_of_atoms": 0.5, "formation_energy_eV_per_atom": -0.168, "structure_is_from": "the Materials Project"}, {"formula": "Cu3Au", "space_group": "Pm-3m", "share_of_atoms": 0.333, "formation_energy_eV_per_atom": -0.041, "structure_is_from": "the Materials Project"}, {"formula": "CuAu", "space_group": "P4/mmm", "share_of_atoms": 0.167, "formation_energy_eV_per_atom": -0.055, "structure_is_from": "the Materials Project"}], "energy_above_that_mixture_meV_per_atom": 22}, "structure": {"cell": {"a": 2.941, "c": 10.442}, "sites": [["V", "1a", 0, 0, 0], ["Cu", "2g", 0, 0, 0.3411], ["Au", "1d", 0.5, 0.5, 0.5], ["Au", "2h", 0.5, 0.5, 0.1785]], "relaxed_in": "r²SCAN", "before_relaxation": {"source": "a calculated one from the Alexandria database", "space_group": "P4/mmm", "cell": {"a": 3.175, "c": 9.264}, "sites": [["V", "1a", 0, 0, 0], ["Cu", "2g", 0, 0, 0.3379], ["Au", "1d", 0.5, 0.5, 0.5], ["Au", "2h", 0.5, 0.5, 0.1732]]}}, "notes_on_the_results": {"notes": ["DFT reaches this structure both by itself and after a learned potential has taken the relaxation's first steps. No distortion of lower symmetry was looked for, except any that an order of spins or orbitals brings, so the crystal may be unstable against one.", "The crystal's relaxation moved far from the starting structure."]}, "run_times": {"relaxation_and_ground_state": ["The learned potential PET-OMat, first guess at the structure, which DFT may not use (6 atoms): 7 s on 4 vCPUs (Intel Xeon).", "Our DFT code, r²SCAN single point, 19 runs: from 10 s (6 atoms, 98 k-points, spin-polarised) to 49 s (12 atoms, 288 k-points, spin-polarised, light settings) on 4 vCPUs (Intel Xeon), summing to 8.1 min.", "Our DFT code, r²SCAN single point, 6 runs (spin-polarised): from 8 s (12 atoms, 576 k-points) to 36 s (12 atoms, 256 k-points, light settings) on 16 vCPUs, summing to 2.0 min.", "Our DFT code, r²SCAN relaxation, 6 runs (spin-polarised): from 7 s (6 atoms, 400 k-points, 2 steps) to 45 s (12 atoms, 200 k-points, 6 steps) on 16 vCPUs, summing to 2.2 min.", "Our DFT code, r²SCAN relaxation, 2 runs (6 atoms, spin-polarised): 32 s (144 k-points, 8 steps) and 37 s (243 k-points, 5 steps) on 4 vCPUs (Intel Xeon).", "Our DFT code, r²SCAN single point with band energies (12 atoms, 576 k-points, bands at 119 k-points, spin-polarised): 41 s on 16 vCPUs (Intel Xeon).", "Our DFT code, r²SCAN single point with density of states (12 atoms, 147 k-points, 1,176-point k-mesh for the density of states, spin-polarised): 11 s on 16 vCPUs (AMD EPYC).", "Our DFT code, r²SCAN+SOC single point with density of states (12 atoms, 147 k-points, 1,176-point k-mesh for the density of states): 27 s on 16 vCPUs (AMD EPYC).", "Together these used 2.1 vCPU-hours."]}}